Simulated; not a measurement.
{"formula": "Li2CO3", "space_group": "C2/c", "property": "the cohesive energy", "method": {"name": "diffusion Monte Carlo on cohesion, starting from the crystal as relaxed in r²SCAN", "program": "QMCPACK 4.4.0; Quantum ESPRESSO 7.5", "as_run": ["QMCPACK calculated the energy by diffusion Monte Carlo, with the nodes of LDA's orbitals, for the structure that r²SCAN relaxed, and moved no atom."], "by_quantity": ["cohesive energy: diffusion Monte Carlo"], "in_general": "Fixed-node diffusion Monte Carlo on LDA's orbitals with ccECP pseudopotentials, extrapolated from two supercells and two time steps, without vibrations or spin–orbit coupling. In our tests this set-up missed twelve simple crystals' measurements without zero-point energy (Goldzak et al., 2022) by 0.05 eV per atom on average and 0.12 at most. r²SCAN's average was 0.06. This set-up missed some compounds of Ti or later groups' metals by up to 0.8. Quantum ESPRESSO gives the crystal's orbitals and size corrections, and QMCPACK its energy. The free atoms are QMCPACK's on PySCF's orbitals, or PySCF's alone for H, Li, Be, Na and Mg. Our own scripts extrapolate the energies.", "caveats": ["The error is that of the walks' statistics and of the extrapolation from two supercells to an endless crystal, with an allowance for the fixed nodes and the pseudopotentials. That allowance, 0.06 eV per atom, mostly cancels between two forms of one formula. But a run scatters by about 0.02, or about its statistical error where that is larger, and such scatter doesn't cancel."]}, "notes": ["QMCPACK calculated the energy by diffusion Monte Carlo, with the nodes of LDA's orbitals, for the structure that r²SCAN relaxed, and moved no atom.", "The error is that of the walks' statistics and of the extrapolation from two supercells to an endless crystal, with an allowance for the fixed nodes and the pseudopotentials. That allowance, 0.06 eV per atom, mostly cancels between two forms of one formula. But a run scatters by about 0.02, or about its statistical error where that is larger, and such scatter doesn't cancel. The statistical error is a chosen aim, which longer walks would lower."], "values": {"cohesive_energy_by_diffusion_Monte_Carlo_in_eV_per_atom": 5.23, "correction_by_diffusion_Monte_Carlo_to_the_cohesive_energy_in_eV_per_atom": -0.01}, "structure": {"cell": {"a": 8.311, "b": 4.971, "c": 6.13, "beta": 114.1}, "sites": [["Li", "8f", 0.1971, 0.0522, 0.3369], ["C", "4e", 0, 0.5659, 0.25], ["O", "4e", 0, 0.8219, 0.25], ["O", "8f", 0.1468, 0.4352, 0.3136]], "relaxed_in": "r²SCAN", "starting_structure": "a measured one from the Crystallography Open Database"}, "notes_on_the_results": {"notes": ["Cohesive energy by diffusion Monte Carlo: 5.23 ± 0.07 eV per atom, from free atoms with the same pseudopotentials, without zero-point motion.", "r²SCAN itself gives 5.24 eV per atom, so the correction by diffusion Monte Carlo is −0.01 ± 0.07.", "The walks were in supercells of 12 and 72 atoms at a time step of 0.025 Ha⁻¹, and in the smaller at 0.05 too. Their cohesive energies were first corrected in LDA, by −0.024 and +0.000 eV per atom for their k-points, and by −0.518 and −0.086 for their size, after Kwee, Zhang and Krakauer (2008). The extrapolation to an endless crystal then changes the larger's by +0.023, and that to no time step by −0.040. The walks' statistics alone give an error of 0.016."], "on_the_method": {"uncertainty_of_the_calculation": {"cohesive energy": "0.07 eV per atom"}}}, "run_times": {"this_calculation": ["Quantum ESPRESSO, LDA ground states without and with the KZK finite-size correction (12 atoms, 144 k-points, 420 Ry cutoff): 3.2 min on 16 vCPUs (AMD EPYC)."]}}